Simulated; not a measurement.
{"material": "amorphous Sb₅₁Se₄₉", "family": "selector and phase-change alloys", "design": {"base": "Sb", "second": "Se", "second_percent": 49, "third": null, "third_percent": 0, "fourth": null, "fourth_percent": 0}, "nominal_atomic_percent": {"Sb": 51.0, "Se": 49.0}, "method": "A learned potential (a NEP) cooled 6 melts of about 100 atoms (starting temperature 1200 K) at 0.7 K/ps, under 0.3 GPa, and another, PET-MAD, annealed them. r²SCAN+rVV10 then relaxed each glass's atoms and volume at 0 K. The melts were cooled under a load, which was chosen to bring six trial glasses near their measured densities. So fast a quench leaves more disorder than a real glass has, and the composition may really crystallise or unmix. VASP then calculated the cells in r²SCAN+rVV10 at one k-point, without spin. A cell counts as relaxed if no force is over 0.15 eV/Å. A learned potential proposes how the ions follow a strain or a field, and directions in which it slides are pinned. That can leave one cell's modulus a fifth too high. The moduli are Voigt's averages, an upper bound. Neighbours are counted within 0.4 Å of the sum of their covalent radii but not across four-membered rings, and their means are over the atoms. The mean bond length averages each kind of bond's median. The formation energy is from the elements' crystals and molecules, whose runs had their own cutoff and k-meshes, with no correction. The electrons' responses are plain r²SCAN's. The spectrum is of independent electrons on a finer mesh, with the empty bands raised by HSE06's shift. Tauc's line is fitted where α is 100,000 to 400,000 per cm. The index is at 1550 nm, from that spectrum alone. The index leaves out the defects' absorption, below the Tauc gap or under 0.25 eV in r²SCAN. A nearly gapless cell's index can be a fifth from the others'.", "check_against_measurements": {"summary": "Against measurements on chalcogenide films and glasses, this method's mean error, and its root-mean-square error in a change, were: density 3% low and 4% (32 cases, and 1 with no value); Young's modulus 14% low and 20% (32 cases); index 7% high and 11% (18 cases); dielectric constant κ 4% high and 24% (8 cases, and 2 with no value); Tauc gap 22% low and 29% (27 cases). Over amorphous materials of all sorts, they were 1% high and 2% for 50 bond lengths, and 1% high and 13% for 53 coordination numbers. Between like materials the Tauc gap did no better than predicting no change. There were too few cases to judge dielectric constant κ. No formation energy or thermal conductivity was compared.", "properties": {"density": {"bar": "met", "least_change_taken_as_resolved": "10%"}, "Young's modulus": {"bar": "missed, with an error in a change of 20%, against a bar of 13% and 44% for predicting no change", "least_change_taken_as_resolved": "22%"}, "refractive index": {"bar": "missed, with an error in a change of 11%, against a bar of 3.5% and 22% for predicting no change", "least_change_taken_as_resolved": "13%"}, "mean bond length": {"bar": "missed, with an error in a change of 2.7% among films, against a bar of 2% and 22% for predicting no change", "least_change_taken_as_resolved": "4%"}, "mean coordination number": {"bar": "missed, with an error in a change of 13% (15% among films), against a bar of 10% and 69% for predicting no change", "least_change_taken_as_resolved": "17%"}}, "failed": {"Tauc gap, between like materials": "an error in a change of 29%, against a bar of 9% and 24% for predicting no change"}}, "remarks": ["Tauc's line is fitted to the cells' mean r²SCAN spectrum of independent electrons, raised by that much, where α is 100,000 to 400,000 cm⁻¹."], "density_g_per_cm3": {"mean": 5.466, "standard_error": 0.028, "cells": 6}, "youngs_modulus_gpa": {"mean": 22.599, "standard_error": 0.997, "cells": 6}, "refractive_index": {"mean": 4.108, "standard_error": 0.126, "cells": 4}, "static_dielectric_constant": {"mean": 35.11, "standard_error": 2.659, "cells": 3}, "tauc_gap_ev": {"mean": 0.863, "standard_error": 0.03, "cells": 4}, "mean_coordination": {"mean": 2.673, "standard_error": 0.033, "cells": 6}, "mean_bond_length_angstrom": {"mean": 2.707, "standard_error": 0.005, "cells": 6}, "formation_energy_ev_per_atom": {"mean": -0.123, "standard_error": 0.002, "cells": 6}, "reuss_lower_bound_on_youngs_modulus_gpa": 20.513, "neighbours": {"Sb": {"Sb": {"number": 1.131, "median_distance_angstrom": 2.922}, "Se": {"number": 2.056, "median_distance_angstrom": 2.648}}, "Se": {"Sb": {"number": 2.139, "median_distance_angstrom": 2.648}}}, "spectrum": {"note": "Near and below the gap it includes the defect states that so fast a quench leaves.", "photon_energy_ev": [0.4, 0.9, 1.4, 1.9, 2.4, 2.9, 3.4, 3.9], "epsilon_2": [0.05, 2.54, 5.483, 10.909, 14.779, 16.862, 16.582, 15.109]}, "notes_on_the_results": {"remarks": ["Cell 2 gave no response to a field. The electrons didn't reach self-consistency.", "HSE06's highest filled and lowest empty levels at Γ, which may be a defect's, lie 0.80, 0.98, 0.79, 0.68 eV apart in the cells. It puts the six levels on each side of the gap 0.31 eV further apart, on average, than r²SCAN does.", "The cells' own indices are 4.050, 3.766, 4.233, 4.357, and those cells' mean density is 5.479 g/cm³."]}, "run_times": ["melt and quench on a learned NEP in LAMMPS, and an anneal on PET-MAD-S 1.6, 6 runs (98 to 102 atoms): 981 to 1,032 s each on 4 vCPUs (AMD EPYC).", "r²SCAN+rVV10 relaxation in VASP, 6 runs (98 to 102 atoms): 551 to 1,735 s each on 16 vCPUs (AMD EPYC).", "r²SCAN response to a field in VASP, 3 runs (98 to 102 atoms): 1,945 to 3,899 s each on 16 vCPUs (AMD EPYC).", "r²SCAN+rVV10 force constants in VASP, 3 runs (98 to 102 atoms): 351 to 655 s each on 16 vCPUs (AMD EPYC, Intel Xeon).", "r²SCAN+rVV10 elastic constants in VASP, 6 runs (98 to 102 atoms): 461 to 1,263 s each on 16 vCPUs (AMD EPYC, Intel Xeon).", "HSE06 levels in VASP, 4 runs (98 to 102 atoms): 145 to 247 s each on 16 vCPUs (AMD EPYC, Intel Xeon).", "r²SCAN optical spectrum in VASP, 4 runs (98 to 102 atoms): 449 to 652 s each on 16 vCPUs (AMD EPYC).", "r²SCAN response to a field in VASP, with no result: 4,957 s on 16 vCPUs (AMD EPYC)."]}